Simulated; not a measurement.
{"formula": "NaNpN2", "space_group": "C2/m", "property": "relaxed structure and formation energy", "method": {"name": "r²SCAN", "program": "dft", "known_error": "On compounds of Pa to Cm in our tests, with or without rVV10, it missed over 50 measured formation enthalpies by 0.07 to 0.08 eV per atom and 147 volumes by 2.2% on average."}, "notes": ["A learned potential took the relaxation's first steps, and DFT finished it. No distortion of lower symmetry was looked for, except any that an order of spins or orbitals brings, so the crystal may be unstable against one.", "The values with spin–orbit coupling rest on a further run, with no atom moved and the spins started along c. All the others leave it out. With Pa to Cm we haven't tested the coupling's effect on the formation energy against measurement, and it can differ much between functionals and between programs.", "The hull is built from a list of measured and predicted phases of these elements, in the same method. Most of those were relaxed by a learned potential and then loosely by DFT, which in a few left the potential's cell as it was.", "In our tests the cohesive energies of Th to Cm missed by up to 1 eV per atom.", "The formation energy is relative to bcc Na, α-Np and N₂ molecules.", "A partly filled 5f shell has several states in r²SCAN, and a calculation can end in one that is up to 0.1 eV per atom above the lowest, with another gap and another ranking of the magnetic orders. An order of the 5f electrons can distort a crystal far more here than it really does: in our tests it strained a cubic one by 3.5%.", "The moments on neptunium are the spins alone, without the orbital moment, which opposes the spin and is usually as large or larger. The real moments on neptunium, and their order, may be quite different, or they may vanish.", "Neptunium has no stable isotope, so this crystal is radioactive.", "With spin–orbit coupling a gap in r²SCAN is usually too narrow, so it needn't be nearer the real one than the gap without.", "r²SCAN can choose the wrong magnetic order, or give one to a crystal that really has none."], "caution": "Some of these results are doubtful; see the notes after them.", "structure": {"cell": {"a": 5.851, "b": 3.674, "c": 5.79, "beta": 103.44}, "sites": [["Na", "2a", 0, 0, 0], ["Np", "2d", 0, 0.5, 0.5], ["N", "4i", 0.2615, 0, 0.693]], "relaxed_in": "r²SCAN", "before_relaxation": {"source": "a calculated one, made by putting other elements into a structure from the Materials Project or the Crystallography Open Database and relaxing it with the learned potential PET-OMat", "space_group": "R-3m", "cell": {"a": 3.482, "c": 17.028}, "sites": [["Na", "3a", 0, 0, 0], ["Np", "3b", 0, 0, 0.5], ["N", "6c", 0, 0, 0.2267]]}}, "values": {"formation_energy_eV_per_atom": -1.157, "energy_above_hull_meV_per_atom": 0, "cohesive_energy_eV_per_atom": 4.91, "band_gap_eV": 1.26, "gap_is_direct": false, "least_direct_gap_eV": 1.28, "density_g_per_cm3": 7.9, "volume_Å3_per_atom": 15.13, "magnetic_order": "antiferromagnetic", "kind_of_order_is_decided_in_this_method": false, "net_moment_μB_per_formula_unit": 0.0, "formation_energy_with_spin_orbit_eV_per_atom": -1.176, "band_gap_with_spin_orbit_eV": 1.1, "dimensions_of_bonding": 3, "is_polar": false, "nearest_neighbours_Å": {"Np–N": 1.98, "Na–N": 2.6}, "neighbours": {"Na": "6 N (2 at 2.60 and 4 at 2.71 Å) [NaN₆ octahedron, angles 81 to 99°]", "Np": "6 N (2 at 1.98 and 4 at 2.48 Å, the nearest two 180° apart), 6 Na (4 at 3.43 and 2 at 3.61 Å) and 6 Np (4 at 3.45 and 2 at 3.67 Å) [NpN₆ octahedron, uneven bonds, angles 79 to 101°]", "N": "3 Np (1 at 1.98 and 2 at 2.48 Å) and 3 Na (1 at 2.60 and 2 at 2.71 Å)"}, "shortest_distances_of_other_pairs_Å": {"Na–Na": 3.45}, "lowest_mixture_of_other_formulas": [{"formula": "Na2NpN3", "space_group": "C2/m", "share_of_atoms": 0.5, "formation_energy_eV_per_atom": -0.757, "structure_is_from": "Alexandria"}, {"formula": "Np2N3", "space_group": "Ia-3", "share_of_atoms": 0.417, "formation_energy_eV_per_atom": -1.549, "structure_is_from": "the Materials Project"}, {"formula": "Na", "share_of_atoms": 0.083}], "energy_above_that_mixture_meV_per_atom": -133}, "notes_on_the_results": {"notes": ["The crystal's relaxation began in space group R-3m with 4 atoms in the primitive cell, and didn't keep that symmetry.", "Through its 6 N, Na shares edges with 6 Na and 6 Np, and corners with 6 Np. Through its 6 N, Np shares edges with 6 Na and 6 Np, and corners with 6 Na.", "Another structure of this formula, one from OQMD in space group R-3m, lies 30 meV per atom above the crystal.", "The magnetic order is undecided, since the lowest states are too close to rank with confidence.", "The gap depends on the order: in r²SCAN and on the same k-points, another state, with a net moment of 2.0 μB per formula unit, has a gap that is 0.44 eV narrower.", "Against the structure on which the magnetic orders were first compared, the lowest one's relaxation strains the crystal by up to 7.1% and shifts atoms by up to 0.19 Å.", "Its gap is called direct or indirect in the zone of the magnetic cell, which is twice as large as the crystal's primitive cell and folds its bands. r²SCAN puts the filled 5f levels of neptunium too high and the empty ones too low, so the real gap may be much wider than r²SCAN's."]}, "run_times": {"relaxation_and_ground_state": ["r²SCAN single point, 9 runs: from 18 s (4 atoms, 864 k-points, light settings) to 3.7 min (8 atoms, 300 k-points, spin-polarised) on 4 vCPUs (Intel Xeon), summing to 9.0 min.", "r²SCAN single point, 15 runs (spin-polarised): from 15 s (8 atoms, 432 k-points, light settings) to 4.4 min (16 atoms, 400 k-points, light settings) on 16 vCPUs (Intel Xeon), summing to 16 min.", "r²SCAN relaxation, 5 runs (spin-polarised): from 23 s (8 atoms, 144 k-points, 2 steps) to 2.1 min (8 atoms, 144 k-points, 14 steps) on 16 vCPUs (Intel Xeon), summing to 5.4 min.", "r²SCAN single point with band energies, 3 runs (8 atoms, 300 k-points, spin-polarised): from 46 s (bands at 32 k-points) to 49 s (bands at 15 k-points) on 16 vCPUs (Intel Xeon), summing to 2.4 min.", "r²SCAN single point with band energies (8 atoms, 54 k-points, bands at 13 k-points, spin-polarised): 77 s on 4 vCPUs (Intel Xeon).", "r²SCAN+SOC single point with band energies (8 atoms, 54 k-points, bands at 13 k-points): 2.9 min on 4 vCPUs (Intel Xeon).", "r²SCAN+SOC single point with band energies (8 atoms, 54 k-points, with a search for the band edges over many further k-points): 3.8 min on 16 vCPUs (Intel Xeon).", "Together these used 8.3 vCPU-hours."]}}